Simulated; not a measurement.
{"formula": "Ba4SrMo3O12", "space_group": "Immm", "property": "effective masses", "method": {"name": "r²SCAN+U without spin–orbit coupling or phonons, as the bare bands' conductivity masses, averaged over each edge's carriers at 300 K", "program": "The DFT code and BoltzTraP2 26.3.1"}, "notes": ["A carrier's mass is the harmonic mean over directions.", "The distance to the next band is the least at one k-point, among the states within 0.1 eV of the edge.", "The moments are held in their order, which a real crystal may have lost at 300 K. Another order, even of nearly the same energy, can halve or double a heavy mass.", "The calculated cell is nearly 8 copies of a smaller one. That folds the bands, so the next band can be the same one, brought from another wavevector.", "These masses can depend strongly on the U, and with the same U two codes differed by a quarter in one of our tests. Real carriers in such a crystal may hop as small polarons, which are left out.", "The remaining notes are on the crystal's structure and ground state.", "The gap in r²SCAN+U may be too narrow, but a U on Mo or W can also open a gap in a crystal that is really a metal.", "r²SCAN+U can choose the wrong magnetic order, or give one to a crystal that really has none.", "With a U, an order of the d orbitals can distort a crystal far more than it really does."], "caution": "Some of these results are doubtful; see the notes after them.", "structure": {"cell": {"a": 8.321, "b": 8.398, "c": 8.429}, "sites": [["Ba", "8k", 0.25, 0.25, 0.25], ["Sr", "2a", 0, 0, 0], ["Mo", "2b", 0, 0.5, 0.5], ["Mo", "2c", 0.5, 0.5, 0], ["Mo", "2d", 0.5, 0, 0.5], ["O", "4e", 0.2781, 0, 0], ["O", "4f", 0.248, 0.5, 0], ["O", "4g", 0, 0.2792, 0], ["O", "4h", 0, 0.2568, 0.5], ["O", "4i", 0, 0, 0.271], ["O", "4j", 0.5, 0, 0.2515]], "relaxed_in": "r²SCAN+U (U = 2.7 eV on Mo)", "starting_structure": "a calculated one from the Alexandria database"}, "values": {"electron_mass_mₑ": 1.1, "electron_masses_by_direction_mₑ": {"along b": 0.78, "along a": 0.82, "along c": 4.4}, "electron_density_of_states_mass_mₑ": 1.3, "effective_density_of_conduction_states_at_300_K_per_cm3": 3.7e+19, "distance_to_the_next_conduction_band_of_its_spin_eV": 0.12, "hole_mass_mₑ": 3.8, "hole_masses_by_direction_mₑ": {"along b": 2.6, "along c": 2.9, "along a": 22}, "hole_density_of_states_mass_mₑ": 4.1, "effective_density_of_valence_states_at_300_K_per_cm3": 2.1e+20, "distance_to_the_next_valence_band_of_its_spin_eV": 0.6}, "ground_state": {"method": "r²SCAN+U", "program": "dft", "energy_above_hull_meV_per_atom": 53, "magnetic_order": "antiferromagnetic"}, "notes_on_the_results": {"notes": ["The remaining notes are on the crystal's structure and ground state.", "The crystal's structure is within 0.1 Å of space group I4/mmm.", "The crystal's relaxation began in space group Im-3m with 20 atoms in the primitive cell, and didn't keep that symmetry."], "on_the_method": {"known_error": "We have no test on magnets or on bands as narrow as its holes', whose masses depend strongly on the functional and the U, and whose real carriers often hop as small polarons."}}, "run_times": {"this_property": ["r²SCAN+U single point with band energies, 5 runs (40 atoms, 96 k-points, spin-polarised): from 45 s (bands at 26 k-points) to 4.2 min (bands at 162 k-points) on 16 vCPUs, summing to 11 min.", "BoltzTraP2, band interpolation and Boltzmann transport (40 atoms, 12 bands, 402 irreducible k-points): 4 s on 4 vCPUs (AMD EPYC).", "Together these used 3.0 vCPU-hours."]}}